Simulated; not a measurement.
{"material": "amorphous SiO₂/largely crystalline HfO₂ with an oxide layer of 75% Y and 25% Rb", "family": "dipole layers between amorphous silica and largely crystalline hafnia", "design": {"dopant": "Y", "codopant": "Rb", "share": 25}, "added_cations_1e14_per_cm2": {"Rb": 1.81, "Y": 5.44}, "method": "Learned potentials made this structure. NEP89 quenched the two films, and PET-MAD relaxed them, and then, with every mass set to 25 u, melted the middle of the stack at 5000 K, held it at 3200 K for 4.5 ps, cooled it to 1400 K in 9 ps and then to 100 K, and relaxed it. r²SCAN at 500 eV (PAW, Γ point, dipole correction) then relaxed it for up to 12 steps, towards 0.12 eV/Å. Atoms tagged 0 stayed where the potentials put them, and those tagged 2 moved as one body. The undoped stacks' and crystalline oxides' values were calculated beforehand in the DFT code, with the same PAW files. A threshold shift is the vacuum step of a blank, which is the same stack with a layer of HfO₂, less this stack's.", "check_against_measurements": "This method missed its check: for six elements, differences between mean shifts were 0.32 V off, where 0.25 was allowed and predicting no change gives 0.44. That supports a large change's direction, and not its size. The other quantities are unchecked. No measured shift was compared for Rb. Measured with Y alone, in other stacks: −0.14 V for 0.1 nm of its oxide, and −0.22 V for 0.7 nm (Zheng et al., IEEE Transactions on Electron Devices, 2022).", "limits": "There is no silicon channel, gate metal or fixed charge, and the layer was put at the interface by hand. The potentials have no explicit long-range electrostatics. PET-MAD's energies favour large dipoles more than r²SCAN's do, so it probably exaggerates differences between layers. The slab's free faces can set its gap. The melt's height is fixed by an assumed volume for each oxide, which the added thickness mostly repeats.", "note": "This is one small glass. Its step scatters from glass to glass by 0.6 to 1.2 V, depending on the layer, so only the mean of many is a prediction. A state's shares are as the DFT code divides it among the atoms, and another division would give other shares.", "zero_of_the_shifts": "The blank only adds HfO₂ to HfO₂, which should shift nothing, yet its vacuum step lies 0.26 ± 0.05 V from that of the stack with no layer, for an unknown cause. So the zero of these shifts is unsure by about that much, and those from the blank were mostly more negative than the measured ones.", "threshold_shift_of_all_cells_V": {"mean": -1.014, "standard_error": 0.09, "cells": 125, "mean_from_the_stack_with_no_layer": -0.749}, "r2SCAN": {"vacuum_step_hafnia_less_silica_eV": -0.55, "slab_gap_eV": 4.452, "highest_filled_state_shares": {"O": 0.96, "Si": 0.0, "Hf": 0.04, "Y": 0.0, "Rb": 0.0}, "lowest_empty_state_shares": {"O": 0.41, "Si": 0.0, "Hf": 0.59, "Y": 0.0, "Rb": 0.0}, "threshold_shift_V": -0.739, "largest_force_left_eV_per_angstrom": 0.246, "dopants": {"Rb": {"effective_coordination_number": 6.74, "oxygen_bond_angstrom": 3.064, "share_of_its_oxygens_on_Si": 0.4, "share_of_its_oxygens_on_Hf": 0.6}, "Y": {"effective_coordination_number": 4.89, "oxygen_bond_angstrom": 2.228, "share_of_its_oxygens_on_Si": 0.22, "share_of_its_oxygens_on_Hf": 0.74}}, "Si_O_Si_bridges": 45, "oxygens_on_one_Si": 6, "O_O_bonds": 0}, "structure_from_the_learned_potentials": {"cell_angstrom": [10.5, 10.5, 29.0], "elements": "O O O Si O Si Si Si Si O O O Si O O Si O O Si O Si O O Si O Si O Si O Si O O O O O Si O O Si O Si O O O O O O Si O O O O O O O Si O Si Si Si Si O Si O O O O O Si O O O O Hf O Hf Hf O O O O O O O O O Hf Hf O O O Hf O Hf O O O O Hf O Hf O O O Hf O Hf Hf O O O O Hf Hf Hf O Hf Hf O Hf O O O Hf Hf Hf O O O Hf O Hf O O O O O O O O Hf O O O Y Y Y O O O Rb O O O O O Y O Rb O Y Y", "tags": "101001111001011111000011000010001111110101010010000100011110101101010100221221221222211121211122222122112111212212211112111122121221112121111222111111111111111111", "positions_angstrom": [[2.573, 5.403, 11.337], [8.64, 5.703, 7.482], [2.508, 9.935, 9.085], [5.654, 4.928, 6.673], [6.681, 10.021, 8.782], [6.059, 1.026, 9.102], [1.234, 5.959, 12.187], [3.446, 6.743, 11.68], [1.993, 3.274, 9.418], [6.353, 4.644, 8.119], [8.553, 8.902, 7.364], [6.563, 4.456, 11.504], [1.719, 0.686, 8.463], [7.643, 2.36, 12.779], [0.995, 8.25, 9.971], [10.426, 9.176, 10.742], [5.148, 2.315, 12.025], [0.595, 10.299, 11.7], [2.967, 1.622, 5.894], [2.766, 3.223, 5.583], [8.082, 9.222, 8.862], [2.188, 3.916, 7.952], [7.714, 8.031, 9.927], [1.609, 0.593, 12.75], [8.873, 7.211, 5.335], [7.969, 4.474, 8.329], [9.904, 9.843, 5.323], [2.728, 4.519, 6.537], [0.772, 4.016, 10.108], [0.227, 0.651, 5.864], [0.451, 7.987, 6.705], [4.494, 1.259, 5.401], [7.387, 6.94, 12.273], [9.401, 9.886, 9.657], [8.88, 4.766, 9.648], [2.496, 8.352, 9.325], [1.364, 1.769, 9.548], [7.412, 9.672, 12.204], [8.563, 2.838, 5.941], [0.045, 6.172, 11.097], [8.208, 5.837, 5.912], [6.916, 2.09, 10.084], [2.876, 1.287, 7.488], [2.906, 1.072, 11.897], [8.455, 3.114, 7.555], [5.592, 3.574, 5.807], [2.223, 7.265, 12.708], [9.53, 8.482, 6.151], [0.432, 0.506, 7.48], [6.58, 5.996, 5.864], [1.726, 0.815, 5.202], [3.568, 7.787, 10.418], [4.114, 5.325, 6.798], [0.811, 6.047, 8.491], [7.326, 1.817, 5.526], [7.901, 8.285, 11.555], [4.692, 0.811, 9.954], [3.986, 1.845, 11.0], [6.364, 5.71, 12.555], [1.43, 6.865, 7.239], [6.649, 2.818, 11.589], [1.761, 5.754, 6.088], [10.445, 5.334, 9.718], [2.192, 10.206, 13.962], [8.563, 4.352, 5.256], [4.877, 6.424, 12.333], [5.712, 1.647, 7.64], [3.408, 3.12, 10.191], [5.797, 2.002, 6.069], [9.53, 8.378, 11.832], [2.737, 7.598, 7.869], [9.898, 2.016, 5.56], [7.986, 3.042, 21.984], [9.459, 10.041, 23.369], [9.738, 9.983, 18.258], [9.461, 3.041, 23.369], [1.622, 8.291, 22.266], [4.26, 8.035, 19.545], [0.255, 4.789, 23.737], [2.735, 6.541, 21.981], [6.698, 6.643, 18.16], [5.456, 6.543, 21.788], [8.314, 1.292, 23.798], [3.063, 4.791, 23.796], [7.984, 6.544, 21.985], [7.756, 1.466, 17.652], [3.018, 6.534, 19.851], [5.75, 1.106, 17.418], [0.254, 8.292, 23.74], [4.325, 5.025, 19.684], [5.455, 10.041, 21.788], [3.25, 9.946, 19.798], [2.022, 6.614, 18.124], [8.184, 6.44, 19.622], [0.209, 3.04, 21.781], [5.503, 1.291, 23.744], [2.737, 3.041, 21.981], [8.315, 8.293, 23.798], [4.209, 3.04, 23.371], [2.204, 9.84, 18.126], [6.872, 1.292, 22.273], [3.062, 1.292, 23.794], [6.828, 9.708, 17.461], [7.468, 4.048, 17.504], [6.874, 4.792, 22.271], [8.964, 10.446, 15.126], [5.787, 4.854, 18.277], [7.947, 10.099, 19.122], [0.206, 10.04, 21.782], [1.898, 4.695, 20.176], [0.207, 6.542, 21.782], [8.316, 4.794, 23.797], [2.377, 10.051, 16.011], [6.87, 8.293, 22.274], [1.624, 4.79, 22.266], [7.514, 1.31, 20.117], [0.67, 8.4, 18.244], [3.332, 3.158, 19.772], [9.966, 2.624, 18.203], [4.206, 10.041, 23.372], [1.752, 8.308, 20.153], [2.582, 1.321, 20.193], [9.353, 4.739, 19.665], [9.647, 1.112, 16.619], [1.623, 1.292, 22.265], [9.46, 6.542, 23.369], [0.664, 5.137, 16.226], [5.504, 4.79, 23.742], [2.824, 3.915, 14.949], [4.207, 6.54, 23.372], [5.458, 3.04, 21.787], [3.746, 3.129, 16.409], [6.944, 4.727, 20.06], [4.398, 5.12, 16.814], [3.062, 8.291, 23.794], [9.688, 7.076, 18.48], [0.254, 1.292, 23.737], [4.869, 10.468, 18.819], [7.537, 8.374, 20.092], [5.671, 2.512, 15.849], [8.284, 3.056, 19.152], [2.734, 10.042, 21.982], [7.983, 10.042, 21.985], [5.502, 8.291, 23.747], [8.974, 0.645, 13.168], [2.423, 6.372, 15.914], [0.722, 3.485, 14.672], [9.264, 2.658, 15.314], [0.63, 5.259, 13.458], [3.901, 0.908, 16.376], [5.029, 10.109, 13.513], [2.458, 3.29, 17.992], [1.067, 1.142, 16.126], [1.04, 8.367, 16.278], [0.574, 1.737, 13.215], [5.017, 2.765, 18.465], [0.549, 4.601, 18.309], [3.774, 8.388, 16.061], [9.088, 7.45, 15.101], [6.656, 5.232, 14.049], [7.355, 3.608, 15.246], [5.256, 8.285, 17.667]]}, "structure_after_r2SCAN": {"cell_angstrom": [10.5, 10.5, 29.0], "elements": "O O O Si O Si Si Si Si O O O Si O O Si O O Si O Si O O Si O Si O Si O Si O O O O O Si O O Si O Si O O O O O O Si O O O O O O O Si O Si Si Si Si O Si O O O O O Si O O O O Hf O Hf Hf O O O O O O O O O Hf Hf O O O Hf O Hf O O O O Hf O Hf O O O Hf O Hf Hf O O O O Hf Hf Hf O Hf Hf O Hf O O O Hf Hf Hf O O O Hf O Hf O O O O O O O O Hf O O O Y Y Y O O O Rb O O O O O Y O Rb O Y Y", "tags": "101001111001011111000011000010001111110101010010000100011110101101010100221221221222211121211122222122112111212212211112111122121221112121111222111111111111111111", "positions_angstrom": [[2.665, 5.505, 11.148], [8.64, 5.703, 7.482], [2.511, 9.94, 9.051], [5.654, 4.928, 6.673], [6.681, 10.021, 8.782], [6.015, 1.001, 9.096], [1.383, 6.028, 12.098], [3.55, 6.821, 11.544], [1.994, 3.286, 9.414], [6.353, 4.644, 8.119], [8.553, 8.902, 7.364], [6.573, 4.449, 11.328], [1.719, 0.686, 8.463], [7.556, 2.334, 12.684], [0.938, 8.173, 9.807], [10.443, 9.166, 10.614], [5.115, 2.372, 11.992], [0.925, 10.189, 11.293], [2.967, 1.622, 5.894], [2.766, 3.223, 5.583], [8.082, 9.222, 8.862], [2.188, 3.916, 7.952], [7.767, 7.976, 9.88], [1.482, 0.532, 12.559], [8.873, 7.211, 5.335], [7.969, 4.474, 8.329], [9.904, 9.843, 5.323], [2.728, 4.519, 6.537], [0.788, 4.032, 10.14], [0.227, 0.651, 5.864], [0.451, 7.987, 6.705], [4.494, 1.259, 5.401], [7.534, 6.811, 12.235], [9.379, 9.918, 9.608], [8.897, 4.772, 9.643], [2.479, 8.371, 9.285], [1.36, 1.79, 9.526], [7.203, 9.515, 12.124], [8.563, 2.838, 5.941], [0.073, 6.175, 11.134], [8.208, 5.837, 5.912], [6.891, 2.072, 10.026], [2.876, 1.287, 7.488], [2.835, 1.211, 11.944], [8.455, 3.114, 7.555], [5.592, 3.574, 5.807], [2.343, 7.342, 12.573], [9.53, 8.482, 6.151], [0.432, 0.506, 7.48], [6.58, 5.996, 5.864], [1.726, 0.815, 5.202], [3.632, 7.903, 10.333], [4.114, 5.325, 6.798], [0.811, 6.047, 8.491], [7.326, 1.817, 5.526], [7.897, 8.214, 11.514], [4.657, 0.809, 9.975], [3.942, 1.87, 11.004], [6.397, 5.652, 12.434], [1.43, 6.865, 7.239], [6.603, 2.819, 11.487], [1.761, 5.754, 6.088], [10.459, 5.346, 9.728], [1.948, 10.048, 13.728], [8.563, 4.352, 5.256], [4.985, 6.485, 12.169], [5.712, 1.647, 7.64], [3.421, 3.14, 10.152], [5.797, 2.002, 6.069], [9.513, 8.537, 11.797], [2.737, 7.598, 7.869], [9.898, 2.016, 5.56], [7.083, 2.659, 21.563], [8.557, 9.658, 22.948], [9.173, 9.65, 18.008], [8.559, 2.658, 22.948], [0.72, 7.908, 21.844], [3.541, 7.674, 19.262], [-0.647, 4.406, 23.315], [1.833, 6.158, 21.56], [5.976, 6.251, 17.746], [4.554, 6.16, 21.366], [7.412, 0.909, 23.376], [2.161, 4.408, 23.374], [7.081, 6.161, 21.564], [7.231, 1.162, 17.327], [2.314, 6.157, 19.5], [5.226, 0.78, 17.233], [-0.648, 7.909, 23.318], [3.61, 4.692, 19.164], [4.553, 9.658, 21.367], [2.602, 9.583, 19.491], [1.326, 6.239, 17.774], [7.451, 6.065, 19.225], [-0.694, 2.657, 21.36], [4.601, 0.908, 23.323], [1.835, 2.658, 21.559], [7.412, 7.91, 23.376], [3.307, 2.657, 22.95], [1.621, 9.401, 17.802], [5.97, 0.909, 21.852], [2.16, 0.909, 23.373], [6.294, 9.369, 17.236], [6.874, 3.711, 17.174], [5.972, 4.409, 21.85], [8.416, 10.102, 15.024], [5.068, 4.445, 17.792], [7.372, 9.712, 18.894], [-0.696, 9.657, 21.361], [1.195, 4.318, 19.789], [-0.696, 6.159, 21.361], [7.413, 4.411, 23.375], [1.868, 9.65, 15.727], [5.968, 7.91, 21.853], [0.722, 4.406, 21.844], [6.666, 0.936, 19.7], [0.032, 8.02, 17.886], [2.653, 2.781, 19.408], [9.379, 2.25, 18.024], [3.304, 9.658, 22.951], [0.979, 7.914, 19.775], [1.889, 0.952, 19.81], [8.676, 4.439, 19.255], [9.179, 0.779, 16.477], [0.721, 0.908, 21.844], [8.557, 6.159, 22.947], [0.103, 4.706, 15.851], [4.601, 4.407, 23.32], [2.191, 2.843, 14.416], [3.304, 6.157, 22.95], [4.556, 2.657, 21.366], [3.098, 2.559, 16.017], [6.214, 4.348, 19.653], [3.721, 4.571, 16.28], [2.159, 7.908, 23.372], [8.93, 6.822, 18.091], [-0.648, 0.909, 23.315], [4.24, 10.085, 18.539], [6.738, 7.979, 19.709], [5.145, 2.11, 15.572], [7.617, 2.728, 18.852], [1.832, 9.658, 21.56], [7.081, 9.659, 21.563], [4.6, 7.908, 23.325], [8.668, 0.455, 13.175], [1.794, 6.15, 15.542], [0.179, 3.314, 14.2], [8.857, 2.268, 15.034], [0.998, 5.299, 13.446], [3.457, 0.417, 16.125], [4.787, 9.97, 13.512], [1.828, 2.863, 17.618], [0.565, 0.651, 15.944], [0.463, 8.001, 15.898], [0.19, 1.44, 12.908], [4.389, 2.398, 18.187], [-0.077, 4.204, 17.922], [3.23, 7.955, 15.81], [8.157, 7.31, 15.249], [6.538, 5.061, 13.91], [6.89, 3.192, 14.987], [4.655, 8.006, 17.463]]}, "run_times": ["melt and quench of 2 cells with the learned potential PET-MAD, 64 runs (162 atoms): 2,376 to 4,956 s each on 4 vCPUs (AMD EPYC, Intel Xeon).", "r²SCAN relaxation, 126 runs (162 atoms): 130 to 880 s each on 16 vCPUs (AMD EPYC, Intel Xeon).", "HSE06 single point, 4 runs (162 atoms): 788 to 1,684 s each on 16 vCPUs (Intel Xeon)."]}